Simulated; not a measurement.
{"formula": "RhIrSb6", "space_group": "C2/m", "property": "electric field gradients and quadrupole couplings", "method": {"name": "r²SCAN+rVV10", "program": "dft", "known_error": "These runs use's own PAW data, which differ from the ground state's."}, "notes": ["The gradients are for atoms at rest. Vzz is the tensor's principal value of largest size. A coupling is the size of eQVzz/h, for the isotope's tabulated quadrupole moment Q (Stone, IAEA, INDC(NDS)-0833, 2021). A site's number counts its element's sites in the structure's order.", "Spin–orbit coupling is left out, which can move the gradients at and beside Ir and Sb. In our tests it moved some heavy elements' by next to nothing, and Bi's in Bi₂Se₃ by over half."], "caution": "The crystal's structure or ground state is in some doubt; see the notes after the results.", "values": {"sites": {"Rh": {"Vzz_1e21_V_per_m2": -2.35, "asymmetry": 0.05}, "Ir": {"Vzz_1e21_V_per_m2": -3.49, "asymmetry": 0.07, "Vzz_axis": "at 54° to its shortest bond (to Sb)", "isotope": "191Ir", "quadrupole_coupling_size_MHz": 68.9, "highest_NQR_line_MHz": 34.5}, "Sb1": {"Vzz_1e21_V_per_m2": -18.4, "asymmetry": 0.74, "isotope": "121Sb", "quadrupole_coupling_size_MHz": 242, "highest_NQR_line_MHz": 66.8}, "Sb2": {"Vzz_1e21_V_per_m2": -16.7, "asymmetry": 0.65, "isotope": "121Sb", "quadrupole_coupling_size_MHz": 220, "highest_NQR_line_MHz": 61.5}, "Sb3": {"Vzz_1e21_V_per_m2": -17.7, "asymmetry": 0.69, "isotope": "121Sb", "quadrupole_coupling_size_MHz": 232, "highest_NQR_line_MHz": 64.8}, "Sb4": {"Vzz_1e21_V_per_m2": -17.7, "asymmetry": 0.69, "isotope": "121Sb", "quadrupole_coupling_size_MHz": 232, "highest_NQR_line_MHz": 64.6}}}, "structure": {"cell": {"a": 13.125, "b": 9.284, "c": 9.285, "beta": 134.97}, "sites": [["Rh", "4e", 0.25, 0.25, 0], ["Ir", "4f", 0.25, 0.25, 0.5], ["Sb", "4i", 0.1604, 0, 0.5073], ["Sb", "4i", 0.1603, 0, 0.8147], ["Sb", "8j", 0.0007, 0.3462, 0.6611], ["Sb", "8j", 0.1537, 0.1604, 0.1532]], "relaxed_in": "r²SCAN+rVV10", "starting_structure": "a calculated one from the Alexandria database"}, "ground_state": {"method": "r²SCAN+rVV10", "program": "dft", "energy_above_hull_meV_per_atom": 0, "magnetic_order": "none"}, "notes_on_the_results": {"notes": ["Among the atoms of Ir, Vzz lies along 2 different directions.", "By Löwdin's projections in the DFT code, Ir's d orbitals hold 8.16 electrons, and dxy + dx²−y² − (dxz + dyz)/2 − dz² is −0.07, with z along the axis of Vzz. These counts move charge from anions to cations, so they compare only between sites with like neighbours, and to about 0.03 electron. A positive imbalance makes Vzz more positive, but uneven p orbitals, which aren't counted, often outweigh it.", "The gradient at Ir is less sure than the known error says.", "At Rh, Sb1, Sb2, Sb3 and Sb4, a coarser mesh of k-points may change the gradient by up to a quarter, or by 0.04 × 10²¹ V/m² where it is small.", "The remaining notes are on the crystal's structure and ground state.", "The ground state's bands, in r²SCAN+rVV10, touch or overlap only slightly, and that functional can close a real gap."]}, "run_times": {"this_property": ["r²SCAN+rVV10 single point with electric field gradients (16 atoms, 500 k-points): 63 s on 16 vCPUs (Intel Xeon).", "r²SCAN+rVV10 single point with electric field gradients on a coarser k-mesh as a check (16 atoms, 6×6×6 k-mesh): 2.9 min on 4 vCPUs (Intel Xeon).", "r²SCAN+rVV10 single point (16 atoms, 6×6×6 k-mesh): 34 s on 16 vCPUs (AMD EPYC).", "Together these used 37 vCPU-minutes."]}}